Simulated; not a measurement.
{"formula": "Ba4CeZr3O12", "space_group": "Im-3m", "property": "spin–orbit splittings at the band edges", "method": {"name": "r²SCAN with spin–orbit coupling", "program": "dft", "known_error": "In our tests on 11 semiconductors with no atom heavier than tellurium, r²SCAN's split-off energies were typically 5% under the measured ones (in Carrier and Wei, arXiv:cond-mat/0403409), while its gaps are usually too narrow, and its spin splittings have had only one test against measurement (Sakano et al., arXiv:1205.3005)."}, "notes": ["The bands, and so the gap, were made self-consistent with spin–orbit coupling, with no atom moved.", "The crystal has an inversion, which with time reversal keeps every level twofold, so no band's spins are split.", "Coordinates of k are in the reciprocal axes of the conventional cell.", "The remaining notes are on the crystal's structure and ground state.", "The gap in r²SCAN is typically 20 to 30% too narrow, by our tests."], "values": {"r²SCAN_gap_without_the_coupling_eV": 2.71, "r²SCAN_gap_with_the_coupling_eV": 2.66, "valence_top_at": "near k = (0.33, 0, 0)", "conduction_bottom_at": "H", "valence_spin_splitting_meV": 0, "valence_spin_splitting_coefficient_α_eV_Å": 0, "conduction_spin_splitting_meV": 0, "conduction_spin_splitting_coefficient_α_eV_Å": 0}, "structure": {"cell": {"a": 8.531}, "sites": [["Ba", "8c", 0.25, 0.25, 0.25], ["Ce", "2a", 0, 0, 0], ["Zr", "6b", 0, 0.5, 0.5], ["O", "12d", 0.25, 0, 0.5], ["O", "12e", 0.2583, 0, 0]], "relaxed_in": "r²SCAN", "starting_structure": "a calculated one from the Alexandria database"}, "ground_state": {"method": "r²SCAN", "program": "dft", "energy_above_hull_meV_per_atom": 23, "magnetic_order": "none"}, "notes_on_the_results": {"notes": ["Without the coupling, the valence edge at H is a threefold level. With it, the second pair of levels there lies under 1 meV lower than the first, and the third 18 meV lower. The closest fit to one threefold level has a split-off energy of 18 meV. That doesn't count as a value, since without the coupling another level lies only 243 meV beyond it, and may be among those pairs.", "Without the coupling, the conduction edge isn't a threefold level that lies clear of the other bands, so it gets no split-off energy."]}, "run_times": {"this_property": ["r²SCAN+SOC single point with band energies (20 atoms, 3×3×3 k-mesh, with a search for the band edges over many further k-points): 22 s on 16 vCPUs (Intel Xeon)."]}}